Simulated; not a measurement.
{"formula": "TaMn2Pt9", "space_group": "P4/mmm", "property": "orbital make-up of the electronic states", "method": {"name": "r²SCAN, with Löwdin's projections of the states", "program": "our DFT code", "known_error": "In our tests on 61 crystals, our DFT code and VASP agreed within 0.05 eV on a centre and 1 point on a share nine times in ten, but another choice of orbitals often changes a share by 10 to 60% of itself, and typically moves a centre by 0.1 eV, or by 0.3 for an early metal's d and 0.7 for a metal's p."}, "notes": ["Our DFT code projects the states on free atoms' orbitals, made orthogonal by Löwdin's method, and our own script averages over energy, so counts and shares are approximate.", "A shell's centre is the mean energy of the middle 80% of its filled states, over all its element's atoms, and its marks are the means around their 10% and 90% points. Its count includes its share of the bonds, so a formally empty shell has one too.", "Energies are from the Fermi level, and states are counted down to −12 eV, or −17 for Ta 5d. A shell may have gaps between its marks, so its centre is a mean and needn't be a level. Weight in a distant band can pull a mark far out, and the centre too.", "Densities of states are of both spins, and are converged to about 5%, except beside narrow peaks and in dips. Those at the Fermi level are averaged over about 0.1 eV, so beside a steep edge they take in its tail.", "The rest of the states lies in shells that aren't named, such as most elements' outer s, or in no orbital, as between the atoms. Most metals' empty p shells aren't projected on, so their neighbours' counts and shares take in part of that weight.", "These states are calculated without spin–orbit coupling, which would split Pt 5d and Ta 5d.", "The remaining notes are on the crystal's structure and ground state.", "r²SCAN can give a metal moments that are too large, or that the real one lacks, and can choose the wrong order."], "caution": "The crystal's structure or ground state is in some doubt; see the notes after the results.", "structure": {"cell": {"a": 3.936, "c": 11.784}, "sites": [["Ta", "1a", 0, 0, 0], ["Mn", "2g", 0, 0, 0.3386], ["Pt", "1c", 0.5, 0.5, 0], ["Pt", "2e", 0, 0.5, 0.5], ["Pt", "2h", 0.5, 0.5, 0.3326], ["Pt", "4i", 0, 0.5, 0.1648]], "relaxed_in": "r²SCAN", "starting_structure": "a calculated one from the Alexandria database"}, "values": {"filled_shells": {"Ta 5d": {"electrons_per_atom": 3.8, "centre_eV": -4.11, "lower_mark_eV": -6.9, "upper_mark_eV": -1.0}, "Mn 3d": {"electrons_per_atom": 5.5, "centre_eV": -2.87, "lower_mark_eV": -5.1, "upper_mark_eV": -1.0}, "Pt 5d": {"electrons_per_atom": 9.0, "centre_eV": -3.61, "lower_mark_eV": -6.1, "upper_mark_eV": -1.1}}, "states_at_the_fermi_level_per_eV_per_atom": 0.71, "mean_states_per_eV_per_atom_in_ranges_from_the_fermi_level": {"−1.5 to 0 eV": 0.9, "−0.3 to 0 eV": 0.8, "0 to 0.3 eV": 0.52, "0 to 1.5 eV": 0.37}, "shares_at_the_fermi_level_percent": {"Pt 5d": 77, "Mn 3d": 5, "Ta 5d": 5, "the rest": 12}, "states_at_the_fermi_level_per_eV_per_atom_of_its_element": {"Ta 5d": 0.44, "Mn 3d": 0.22, "Pt 5d": 0.73}}, "ground_state": {"method": "r²SCAN", "program": "our DFT code", "energy_above_hull_meV_per_atom": 16, "magnetic_order": "ferromagnetic", "kind_of_order_is_decided_in_this_method": false}, "notes_on_the_results": {"notes": ["Within 1.5 eV of the Fermi level the density of states, per eV and atom and averaged over about 0.1 eV, is highest (1.22) at −0.95 eV. Within 1.5 eV of the Fermi level it is lowest (0.15) at +0.60 eV.", "The remaining notes are on the crystal's structure and ground state.", "The magnetic order is undecided, since the lowest states are too close to rank with confidence."]}, "run_times": {"this_property": ["Our DFT code, r²SCAN single point with density of states (12 atoms, 243 k-points, 1,734-point k-mesh for the density of states, spin-polarised): 46 s on 16 vCPUs (AMD EPYC)."]}}